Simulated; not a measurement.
{"formula": "PtHg", "space_group": "P4/mmm", "property": "the elastic constants, and the bulk, shear and Young's moduli, in a hybrid", "method": {"name": "small strains in a hybrid, starting from the crystal as relaxed in HSEsol", "program": "dft", "run_in": "HSEsol", "as_run": ["The DFT code strained the relaxed crystal in HSEsol. Its stresses are corrected for a coarse k-mesh by runs of r²SCAN. r²SCAN has next to no gap there, so that correction is rough."], "in_general": "The crystal is strained slightly along each independent direction, in the hybrid that relaxed it and its own magnetic order. Each cell's atoms are relaxed on a coarse k-mesh, and r²SCAN's change of stress on a fine one corrects for that, except in a magnetic or correlated insulator, or where a strain nearly closes r²SCAN's gap. The moduli are Hill's means at 0 K. The DFT code relaxes the crystal and each strained cell's atoms, and gives the stresses. Our own scripts combine them and fit the constants.", "caveats": ["Those differ slightly, which adds to the error of any difference between the runs, and can by itself fail a check."]}, "caution": "Some of these results are doubtful; see the notes after them.", "structure": {"cell": {"a": 2.97, "c": 3.854}, "sites": [["Pt", "1a", 0, 0, 0], ["Hg", "1d", 0.5, 0.5, 0.5]], "relaxed_in": "HSEsol", "starting_structure": "a measured one from the Crystallography Open Database"}, "values": {"bulk_modulus_in_GPa": 184, "shear_modulus_in_GPa": 48, "Young's_modulus_in_GPa": 131}, "notes_on_the_results": {"notes": ["The DFT code strained the relaxed crystal in HSEsol. Its stresses are corrected for a coarse k-mesh by runs of r²SCAN. r²SCAN has next to no gap there, so that correction is rough.", "Elastic constants in GPa (atoms relaxed under strains of about 2%, x along a and y in the plane of a and b): C₁₁ = 266, C₁₂ = 126, C₁₃ = 159, C₃₃ = 236, C₄₄ = 54.6, C₆₆ = 30.6.", "A polycrystal, by Hill's mean: bulk modulus 184 GPa, shear modulus 47.5 GPa, Young's modulus 131 GPa, Poisson's ratio 0.38.", "With 1,944 k-points on the coarse mesh in place of 1,372, the bulk and shear moduli are 184 and 46.9 GPa, and single strains' stiffnesses move by up to 4%.", "Held at the hybrid's lattice and not its own, and with its atoms relaxed, r²SCAN gives a bulk modulus of 199 GPa and a shear modulus of 45.2 GPa."], "on_the_method": {"caveats": ["With 1,944 k-points on the coarse mesh in place of 1,372, the bulk and shear moduli are 184 and 46.9 GPa, and single strains' stiffnesses move by up to 4%."]}}, "run_times": {"this_calculation": ["r²SCAN relaxation in a fixed cell for the elastic constants, 5 runs (2 atoms, 15,309 k-points, 1 step): 9 to 40 s each on 16 vCPUs, summing to 88 s.", "HSEsol relaxation in a fixed cell for the elastic constants, 4 runs (2 atoms, 1,372 k-points, 1 step): 30 to 78 s each on 16 vCPUs (AMD EPYC), summing to 3.5 min.", "r²SCAN single point for the elastic constants, 8 runs (2 atoms): from 5 s (1,372 k-points) to 8 s (1,944 k-points) on 4 vCPUs, summing to 49 s.", "r²SCAN single point for the elastic constants, 2 runs (2 atoms, 15,309 k-points): 9 to 12 s each on 16 vCPUs (AMD EPYC).", "r²SCAN single point for the elastic constants, 2 runs (2 atoms, 15,309 k-points): 19 to 23 s each on 4 vCPUs.", "HSEsol single point for the elastic constants, 4 runs (2 atoms, 1,944 k-points): 62 s to 2.2 min each on 16 vCPUs (AMD EPYC), summing to 6.9 min.", "Together these used 3.4 vCPU-hours."]}}